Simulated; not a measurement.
{"material": "amorphous SiO₂/largely crystalline HfO₂ with an oxide layer of 50% Ta and 50% Y", "family": "dipole layers between amorphous silica and largely crystalline hafnia", "design": {"dopant": "Y", "codopant": "Ta", "share": 50}, "added_cations_1e14_per_cm2": {"Ta": 3.63, "Y": 3.63}, "method": "Learned potentials made this structure. NEP89 quenched the two films, and PET-MAD relaxed them, and then, with every mass set to 25 u, melted the middle of the stack at 5000 K, held it at 3200 K for 4.5 ps, cooled it to 1400 K in 9 ps and then to 100 K, and relaxed it. r²SCAN at 500 eV (PAW, Γ point, dipole correction) then relaxed it for up to 12 steps, towards 0.12 eV/Å. Atoms tagged 0 stayed where the potentials put them, and those tagged 2 moved as one body. The undoped stacks' and crystalline oxides' values were calculated beforehand in the DFT code, with the same PAW files. A threshold shift is the vacuum step of a blank, which is the same stack with a layer of HfO₂, less this stack's.", "check_against_measurements": "This method missed its check: for six elements, differences between mean shifts were 0.32 V off, where 0.25 was allowed and predicting no change gives 0.44. That supports a large change's direction, and not its size. The other quantities are unchecked. Measured with Y alone, in other stacks: −0.14 V for 0.1 nm of its oxide, and −0.22 V for 0.7 nm (Zheng et al., IEEE Transactions on Electron Devices, 2022).", "limits": "There is no silicon channel, gate metal or fixed charge, and the layer was put at the interface by hand. The potentials have no explicit long-range electrostatics. PET-MAD's energies favour large dipoles more than r²SCAN's do, so it probably exaggerates differences between layers. The slab's free faces can set its gap. The melt's height is fixed by an assumed volume for each oxide, which the added thickness mostly repeats.", "note": "This is one small glass. Its step scatters from glass to glass by 0.6 to 1.2 V, depending on the layer, so only the mean of many is a prediction. A state's shares are as the DFT code divides it among the atoms, and another division would give other shares.", "zero_of_the_shifts": "The blank only adds HfO₂ to HfO₂, which should shift nothing, yet its vacuum step lies 0.26 ± 0.05 V from that of the stack with no layer, for an unknown cause. So the zero of these shifts is unsure by about that much, and those from the blank were mostly more negative than the measured ones. This layer's mean shift is negative from the blank and positive from the stack with no layer, so the calculation doesn't show which way it moves a threshold.", "threshold_shift_of_all_cells_V": {"mean": -0.255, "standard_error": 0.076, "cells": 125, "mean_from_the_stack_with_no_layer": 0.014}, "r2SCAN": {"vacuum_step_hafnia_less_silica_eV": -1.572, "slab_gap_eV": 4.332, "highest_filled_state_shares": {"O": 0.96, "Si": 0.0, "Hf": 0.04, "Y": 0.0, "Ta": 0.0}, "lowest_empty_state_shares": {"O": 0.4, "Si": 0.0, "Hf": 0.59, "Y": 0.0, "Ta": 0.0}, "threshold_shift_V": -0.286, "largest_force_left_eV_per_angstrom": 0.092, "dopants": {"Ta": {"effective_coordination_number": 4.76, "oxygen_bond_angstrom": 1.925, "share_of_its_oxygens_on_Si": 0.26, "share_of_its_oxygens_on_Hf": 0.47}, "Y": {"effective_coordination_number": 5.78, "oxygen_bond_angstrom": 2.303, "share_of_its_oxygens_on_Si": 0.2, "share_of_its_oxygens_on_Hf": 0.65}}, "Si_O_Si_bridges": 43, "oxygens_on_one_Si": 10, "O_O_bonds": 0}, "structure_from_the_learned_potentials": {"cell_angstrom": [10.5, 10.5, 30.0], "elements": "O O Si O Si O O O O O Si Si O O O O O O O Si O O Si O O O O O Si O O O O Si O Si O Si O O Si O O O Si O O O Si O Si Si Si Si Si O O O O O O O O O Si Si Si Si O Si O Si Hf O O O Hf Hf O O O O O O Hf Hf O O O O O O O O O O O O O O O Hf Hf O O Hf Hf O O Hf Hf O O O Hf O O Hf Hf Hf O Hf O O O O O Hf O O Hf Hf O Hf O O O O Hf Hf O O Hf Hf Y O Ta O O Ta Y O Y Ta O O O Y O O Ta O O O O O O O", "tags": "000100110111100000111011001101010000010101100100101111111100111110000000112212212121222121111221222222112111122221221122112121122211211112121112111111111111111111111111", "positions_angstrom": [[3.497, 2.172, 6.514], [4.709, 10.22, 8.841], [0.591, 2.062, 8.876], [7.288, 2.458, 9.303], [2.102, 1.363, 6.524], [1.678, 7.81, 5.416], [0.699, 1.956, 10.48], [3.446, 3.609, 11.681], [9.574, 1.588, 8.532], [8.543, 0.598, 10.799], [7.084, 3.933, 9.841], [9.613, 4.89, 11.406], [5.998, 3.988, 11.02], [1.025, 2.388, 5.858], [9.637, 4.157, 6.607], [4.038, 8.484, 6.068], [7.383, 0.137, 8.483], [5.687, 0.768, 6.674], [4.748, 8.247, 11.061], [4.655, 4.67, 11.608], [10.432, 5.909, 10.436], [10.448, 8.305, 9.149], [4.656, 1.007, 9.824], [8.56, 4.212, 10.401], [1.365, 6.654, 7.796], [8.922, 6.267, 8.227], [8.573, 7.566, 10.841], [2.346, 7.793, 10.072], [2.509, 8.99, 6.174], [8.537, 9.457, 12.858], [2.26, 10.498, 5.649], [3.333, 1.183, 10.739], [4.19, 7.248, 8.444], [8.236, 1.189, 9.351], [9.948, 6.637, 5.881], [6.011, 10.142, 7.815], [7.526, 5.428, 6.187], [3.897, 7.304, 10.05], [5.747, 3.474, 6.588], [5.454, 9.715, 13.125], [4.978, 2.168, 7.128], [8.74, 5.59, 12.558], [0.072, 3.817, 12.152], [4.911, 2.234, 8.771], [9.001, 5.64, 6.735], [2.87, 3.24, 16.442], [5.216, 6.1, 6.548], [1.629, 1.094, 8.072], [0.456, 2.257, 12.048], [0.963, 3.523, 8.236], [5.042, 8.183, 12.684], [9.512, 7.022, 9.611], [5.733, 0.702, 12.593], [3.284, 2.077, 12.112], [8.556, 0.481, 12.394], [4.101, 5.816, 10.634], [5.038, 5.067, 13.117], [1.845, 1.93, 12.826], [6.573, 4.87, 8.641], [2.074, 9.091, 7.726], [7.224, 1.163, 13.144], [5.809, 0.83, 10.974], [9.851, 1.35, 12.822], [4.502, 1.633, 13.105], [9.349, 3.492, 18.154], [6.244, 4.941, 7.034], [4.938, 7.596, 7.076], [1.471, 7.997, 8.722], [6.199, 8.6, 7.348], [1.042, 6.544, 6.197], [1.518, 5.007, 5.914], [0.704, 3.779, 6.633], [9.924, 9.544, 20.311], [8.542, 2.087, 18.068], [6.328, 6.6, 22.769], [9.828, 4.077, 22.579], [6.391, 4.431, 20.094], [8.078, 5.485, 23.061], [8.073, 9.364, 24.515], [8.369, 0.275, 20.892], [6.328, 4.076, 22.577], [0.491, 8.104, 16.608], [2.827, 6.599, 22.77], [3.177, 7.374, 16.643], [4.577, 5.486, 23.061], [1.076, 0.237, 23.047], [8.081, 6.925, 24.581], [6.717, 9.276, 19.295], [9.827, 1.356, 22.761], [6.742, 0.43, 17.303], [6.178, 6.414, 19.144], [9.183, 4.078, 16.617], [3.038, 6.018, 18.852], [4.575, 9.365, 24.519], [4.578, 6.924, 24.584], [1.028, 5.317, 20.914], [6.325, 9.328, 22.565], [4.576, 4.111, 24.53], [9.828, 6.602, 22.759], [4.575, 1.669, 24.576], [9.828, 9.331, 22.563], [6.328, 8.074, 24.152], [0.877, 3.469, 16.243], [3.938, 0.026, 20.662], [2.827, 9.326, 22.565], [4.857, 6.452, 17.553], [9.741, 6.028, 20.175], [6.338, 2.462, 19.793], [0.03, 6.149, 18.371], [1.076, 5.485, 23.06], [9.828, 8.073, 24.146], [1.078, 4.111, 24.532], [1.077, 1.668, 24.578], [4.688, 7.723, 20.922], [2.827, 8.074, 24.152], [2.826, 1.352, 22.76], [0.982, 5.335, 15.536], [7.332, 0.848, 19.237], [9.827, 2.818, 24.159], [6.327, 2.818, 24.157], [2.943, 2.825, 19.47], [2.528, 0.866, 19.412], [8.076, 4.111, 24.533], [1.165, 0.416, 18.017], [2.826, 4.075, 22.576], [4.638, 4.986, 20.961], [8.728, 9.852, 15.94], [4.576, 0.236, 23.045], [1.072, 6.924, 24.581], [6.327, 1.352, 22.763], [6.658, 7.735, 20.581], [2.818, 4.586, 20.301], [8.077, 1.669, 24.58], [3.088, 8.694, 20.656], [2.029, 9.777, 15.441], [7.772, 5.731, 21.012], [1.144, 0.133, 20.823], [1.076, 9.364, 24.518], [0.286, 10.299, 16.389], [8.077, 0.239, 23.046], [5.707, 8.3, 16.956], [1.045, 8.024, 20.056], [1.622, 7.387, 18.143], [2.827, 2.818, 24.155], [9.562, 6.346, 16.137], [5.507, 5.64, 15.875], [6.49, 5.477, 14.306], [8.2, 7.355, 17.471], [8.674, 4.377, 19.318], [8.615, 7.525, 12.877], [3.916, 9.607, 16.682], [6.412, 7.292, 12.938], [7.844, 1.997, 15.837], [4.403, 2.796, 17.381], [10.297, 7.555, 13.712], [0.469, 3.345, 18.209], [2.967, 9.06, 18.642], [1.896, 7.579, 14.696], [5.662, 2.497, 16.144], [5.104, 4.341, 18.3], [7.593, 9.07, 17.319], [8.835, 7.847, 20.434], [7.954, 6.749, 14.678], [3.991, 0.994, 17.881], [9.1, 9.883, 18.494], [10.421, 1.739, 15.713], [7.345, 3.908, 14.548], [3.744, 7.772, 13.551]]}, "structure_after_r2SCAN": {"cell_angstrom": [10.5, 10.5, 30.0], "elements": "O O Si O Si O O O O O Si Si O O O O O O O Si O O Si O O O O O Si O O O O Si O Si O Si O O Si O O O Si O O O Si O Si Si Si Si Si O O O O O O O O O Si Si Si Si O Si O Si Hf O O O Hf Hf O O O O O O Hf Hf O O O O O O O O O O O O O O O Hf Hf O O Hf Hf O O Hf Hf O O O Hf O O Hf Hf Hf O Hf O O O O O Hf O O Hf Hf O Hf O O O O Hf Hf O O Hf Hf Y O Ta O O Ta Y O Y Ta O O O Y O O Ta O O O O O O O", "tags": "000100110111100000111011001101010000010101100100101111111100111110000000112212212121222121111221222222112111122221221122112121122211211112121112111111111111111111111111", "positions_angstrom": [[3.497, 2.172, 6.514], [4.709, 10.22, 8.841], [0.591, 2.062, 8.876], [7.314, 2.484, 9.324], [2.102, 1.363, 6.524], [1.678, 7.81, 5.416], [0.707, 1.976, 10.481], [3.442, 3.65, 11.619], [9.574, 1.588, 8.532], [8.577, 0.66, 10.804], [7.081, 3.954, 9.862], [9.65, 4.95, 11.402], [5.977, 4.034, 11.024], [1.025, 2.388, 5.858], [9.637, 4.157, 6.607], [4.038, 8.484, 6.068], [7.383, 0.137, 8.483], [5.687, 0.768, 6.674], [4.794, 8.409, 10.903], [4.638, 4.73, 11.602], [10.446, 5.937, 10.388], [10.448, 8.305, 9.149], [4.65, 1.011, 9.81], [8.528, 4.268, 10.478], [1.365, 6.654, 7.796], [8.922, 6.267, 8.227], [8.535, 7.617, 10.735], [2.347, 7.828, 10.068], [2.509, 8.99, 6.174], [8.418, 9.587, 12.813], [2.26, 10.498, 5.649], [3.337, 1.181, 10.74], [4.19, 7.248, 8.444], [8.236, 1.189, 9.351], [9.948, 6.637, 5.881], [6.011, 10.142, 7.815], [7.526, 5.428, 6.187], [3.905, 7.373, 10.03], [5.747, 3.474, 6.588], [5.543, 9.809, 13.053], [4.978, 2.168, 7.128], [8.907, 5.749, 12.566], [0.104, 3.866, 12.137], [4.911, 2.234, 8.771], [9.001, 5.64, 6.735], [2.987, 3.913, 16.187], [5.216, 6.1, 6.548], [1.629, 1.094, 8.072], [0.483, 2.307, 12.044], [0.963, 3.523, 8.236], [5.089, 8.321, 12.512], [9.51, 7.033, 9.571], [5.77, 0.811, 12.542], [3.295, 2.124, 12.077], [8.548, 0.606, 12.396], [4.118, 5.918, 10.672], [4.979, 5.154, 13.111], [1.872, 1.982, 12.808], [6.573, 4.87, 8.641], [2.074, 9.091, 7.726], [7.23, 1.36, 13.083], [5.829, 0.895, 10.931], [9.882, 1.401, 12.836], [4.522, 1.705, 13.077], [9.444, 4.165, 17.884], [6.244, 4.941, 7.034], [4.938, 7.596, 7.076], [1.471, 7.997, 8.722], [6.199, 8.6, 7.348], [1.042, 6.544, 6.197], [1.518, 5.007, 5.914], [0.704, 3.779, 6.633], [9.971, 10.295, 19.989], [8.633, 2.761, 17.802], [6.377, 7.395, 22.417], [9.877, 4.872, 22.228], [6.43, 5.172, 19.772], [8.126, 6.28, 22.71], [8.122, 10.159, 24.163], [8.399, 1.043, 20.556], [6.376, 4.87, 22.226], [0.56, 8.792, 16.294], [2.876, 7.394, 22.419], [3.254, 8.074, 16.364], [4.626, 6.28, 22.709], [1.125, 1.032, 22.695], [8.129, 7.72, 24.23], [6.766, 9.985, 18.963], [9.875, 2.151, 22.409], [6.787, 1.096, 16.969], [6.243, 7.157, 18.841], [9.333, 4.747, 16.35], [3.101, 6.797, 18.59], [4.624, 10.16, 24.167], [4.626, 7.719, 24.233], [1.101, 6.089, 20.581], [6.373, 10.123, 22.214], [4.624, 4.906, 24.179], [9.876, 7.397, 22.408], [4.624, 2.464, 24.224], [9.876, 10.126, 22.212], [6.377, 8.869, 23.8], [0.999, 4.14, 16.007], [3.983, 0.781, 20.33], [2.876, 10.12, 22.213], [4.911, 7.159, 17.281], [9.793, 6.759, 19.854], [6.329, 3.197, 19.372], [0.115, 6.857, 18.071], [1.125, 6.28, 22.708], [9.876, 8.868, 23.795], [1.127, 4.906, 24.18], [1.125, 2.463, 24.226], [4.752, 8.476, 20.621], [2.876, 8.869, 23.8], [2.875, 2.147, 22.408], [1.14, 6.021, 15.354], [7.352, 1.565, 18.905], [9.876, 3.613, 23.808], [6.375, 3.613, 23.806], [3.055, 3.546, 19.16], [2.576, 1.601, 19.07], [8.124, 4.906, 24.182], [1.25, 1.062, 17.646], [2.874, 4.87, 22.224], [4.685, 5.755, 20.641], [8.816, 10.601, 15.64], [4.624, 1.031, 22.694], [1.121, 7.719, 24.23], [6.375, 2.147, 22.412], [6.722, 8.471, 20.262], [2.881, 5.321, 19.977], [8.125, 2.464, 24.228], [3.155, 9.436, 20.327], [2.161, 10.395, 15.09], [7.819, 6.486, 20.674], [1.175, 0.924, 20.483], [1.124, 10.159, 24.166], [0.442, 10.971, 15.988], [8.125, 1.034, 22.694], [5.794, 8.979, 16.644], [1.09, 8.801, 19.734], [1.688, 8.128, 17.85], [2.876, 3.613, 23.804], [9.661, 6.981, 15.897], [5.554, 6.175, 15.699], [6.472, 5.784, 14.144], [8.29, 8.052, 17.173], [8.742, 5.086, 19.008], [8.668, 7.682, 12.741], [4.005, 10.304, 16.369], [6.403, 7.343, 12.691], [7.97, 2.51, 15.581], [4.499, 3.5, 17.184], [10.342, 7.878, 13.543], [0.564, 3.996, 17.982], [3.051, 9.776, 18.327], [1.971, 8.052, 14.467], [5.799, 3.219, 16.002], [5.104, 5.113, 18.082], [7.683, 9.761, 17.018], [8.898, 8.588, 20.098], [7.948, 7.099, 14.5], [4.054, 1.675, 17.586], [9.124, 10.596, 18.198], [10.58, 2.431, 15.406], [7.437, 4.267, 14.306], [3.776, 7.919, 13.321]]}, "run_times": ["melt and quench of 2 cells with the learned potential PET-MAD, 64 runs (168 atoms): 2,266 to 6,217 s each on 4 vCPUs (AMD EPYC, Intel Xeon).", "r²SCAN relaxation, 128 runs (168 atoms): 132 to 744 s each on 16 vCPUs (AMD EPYC, Intel Xeon).", "HSE06 single point, 4 runs (168 atoms): 416 to 631 s each on 16 vCPUs (AMD EPYC)."]}